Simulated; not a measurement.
{"formula": "NaZnVF6", "space_group": "P-31c", "property": "electric field gradients and quadrupole couplings", "method": {"name": "r²SCAN+U (U = 1 eV on V)", "program": "dft", "known_error": "In our tests on 74 crystals, none a known magnet or with a U, 83 quadrupole couplings lay typically 10% from the measured ones, but small ones can be far off, and in four salts with nearly degenerate d orbitals Fe's Mössbauer splittings were mostly 1.6 to 3 times too large."}, "notes": ["The gradients are for atoms at rest. Vzz is the tensor's principal value of largest size. A coupling is the size of eQVzz/h, for the isotope's tabulated quadrupole moment Q (Stone, IAEA, INDC(NDS)-0833, 2021).", "The gradients are those of the magnetic state, whose order, uneven filling of the orbitals or slight distortion can give a site a gradient or an asymmetry that the structure's symmetry forbids. Where it makes a site's atoms differ, the largest is given. An NQR line leaves out the hyperfine field of that order, which would split it.", "The remaining notes are on the crystal's structure and ground state.", "In our tests on five chlorides and bromides, the gap in r²SCAN with a U was up to 1.5 eV too narrow. We have tested no fluoride, whose gap may be several eV too narrow.", "r²SCAN+U can choose the wrong magnetic order, or give one to a crystal that really has none."], "caution": "The crystal's structure or ground state is in some doubt; see the notes after the results.", "values": {"sites": {"Na": {"Vzz_1e21_V_per_m2": -0.061, "asymmetry": 0.0, "Vzz_axis": "along c", "isotope": "23Na", "quadrupole_coupling_size_MHz": 0.153, "highest_NQR_line_MHz": 0.076}, "Zn": {"Vzz_1e21_V_per_m2": 2.19, "asymmetry": 0.0, "isotope": "67Zn", "quadrupole_coupling_size_MHz": 6.47, "highest_NQR_line_MHz": 1.94}, "V": {"Vzz_1e21_V_per_m2": 9.3, "asymmetry": 0.0, "isotope": "51V", "quadrupole_coupling_size_MHz": 11.7, "highest_NQR_line_MHz": 2.5}, "F": {"Vzz_1e21_V_per_m2": -6.25, "asymmetry": 0.58}}}, "structure": {"cell": {"a": 5.263, "c": 9.563}, "sites": [["Na", "2b", 0, 0, 0], ["Zn", "2c", "1/3", "2/3", 0.25], ["V", "2d", "2/3", "1/3", 0.25], ["F", "12i", 0.0126, 0.3639, 0.6403]], "relaxed_in": "r²SCAN+U (U = 1 eV on V)", "starting_structure": "a calculated one from the Alexandria database"}, "ground_state": {"method": "r²SCAN+U", "program": "dft", "energy_above_hull_meV_per_atom": 20, "magnetic_order": "ferromagnetic", "kind_of_order_is_decided_in_this_method": false}, "notes_on_the_results": {"notes": ["The remaining notes are on the crystal's structure and ground state.", "The magnetic order is undecided, since the lowest states are too close to rank with confidence.", "The electrons with a U may settle in several states, and this is the lowest that a search found in this cell."]}, "run_times": {"this_property": ["r²SCAN+U single point with electric field gradients (18 atoms, 196 k-points, spin-polarised): 14 s on 16 vCPUs (Intel Xeon)."]}}